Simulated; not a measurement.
{"formula": "Ca2Ta2O7", "space_group": "Fd-3m", "property": "surface energy and band edges", "of": {"face": "(1 1 1)", "terminations": ["half a plane of O, with O at 0.35 Å beneath it as cut", "half a plane of O, with 3 O at 1.51 Å and CaTa3 at 1.91 Å beneath it as cut"]}, "method": {"name": "r²SCAN on a slab", "program": "dft"}, "notes": ["The cut leaves half of one plane on each side, and a face that ends in a whole plane can have very different values.", "The cut breaks 14.9 Ca–O (2.26 to 2.65 Å) and 6.4 Ta–O (1.97 Å) bonds per nm², for the two new faces together.", "The slab's two sides differ, so its energy and stress are their means, and any pair of numbers is in the order of the terminations.", "The slab is bare and stoichiometric. A learned potential (PET-OMat) chose its cut.", "The values leave out spin–orbit coupling.", "The remaining notes are on the crystal's structure and ground state.", "A real form can lie above another if it is made at high pressure or temperature. DFT can also misrank two forms, as r²SCAN puts rutile above anatase, and hcp Co above bcc.", "The gap in r²SCAN is typically 20 to 30% too narrow, by our tests."], "caution": "Some of these results are doubtful; see the notes after them.", "values": {"mean_surface_energy_J_per_m2": null, "ionisation_energy_eV": null, "electron_affinity_eV": null}, "structure": {"origin_choice": 2, "cell": {"a": 10.432}, "sites": [["Ca", "16c", 0, 0, 0], ["Ta", "16d", 0.5, 0.5, 0.5], ["O", "8a", 0.125, 0.125, 0.125], ["O", "48f", 0.4326, 0.125, 0.125]], "relaxed_in": "r²SCAN", "starting_structure": "a measured one from the Crystallography Open Database", "slab": {"atoms": 132, "thickness_A": 18.1, "surface_cell": {"a": 7.38, "b": 12.78, "gamma": 90.0}}}, "ground_state": {"method": "r²SCAN", "program": "dft", "energy_above_hull_meV_per_atom": 15, "magnetic_order": "none"}, "notes_on_the_results": {"notes": ["As cut, the slab has an electric field inside, from a polar cut or from charge that passes between its sides, and it wasn't relaxed. Another termination of this face needn't have one. Such a field tilts a slab's levels, and makes its energy depend on its thickness. So its figures are unreliable, and none is given as a value.", "The remaining notes are on the crystal's structure and ground state.", "The crystal lies 15 meV per atom above another structure of this formula, one built by analogy with a form of Ca₂Nb₂O₇, in space group P2_1."], "on_the_method": {"known_error": "None applies, since it gives no value."}}, "run_times": {"this_property": ["The learned potential PET-OMat, first guess at the structure, which DFT may not use (22 atoms): 8 s on 4 vCPUs (AMD EPYC).", "The learned potential PET-OMat, screening and relaxations of candidate slabs, 5 runs (at most 128 atoms): from 87 s (1 face) to 5.2 min (7 faces) on 16 vCPUs (AMD EPYC), summing to 17 min.", "r²SCAN relaxation in a fixed cell, 5 runs (cell with vacuum): from 3.0 min (66 atoms, 6 k-points, 5 steps) to 90 min (132 atoms, 15 k-points, 8 steps) on 16 vCPUs (AMD EPYC), summing to 2.5 h.", "r²SCAN single point, 16 runs: from 10 s (22 atoms, 99 k-points) to 24 min (176 atoms, 9 k-points, cell with vacuum) on 16 vCPUs, summing to 88 min.", "r²SCAN single point, 6 runs: from 9 s (22 atoms, 48 k-points) to 99 s (66 atoms, 4 k-points, cell with vacuum) on 4 vCPUs (AMD EPYC), summing to 2.7 min.", "r²SCAN single point, 5 runs (cell with vacuum): from 14 min (132 atoms, 64 k-points) to 58 min (176 atoms, 32 k-points) on 32 vCPUs (AMD EPYC), summing to 2.2 h.", "r²SCAN single point with band energies (110 atoms, 6 k-points, bands at 14 k-points, cell with vacuum): 9.4 min on 16 vCPUs (AMD EPYC).", "r²SCAN single point with band energies (22 atoms, 3×3×3 k-mesh, bands at 1 k-point): 4 s on 4 vCPUs (AMD EPYC).", "r²SCAN single point with band energies (132 atoms, 40 k-points, bands at 17 k-points, cell with vacuum): 28 min on 32 vCPUs (AMD EPYC).", "HSE06 single point, 2 runs: 26 s (22 atoms, 3×3×3 k-mesh) and 23 min (66 atoms, 4 k-points, cell with vacuum) on 16 vCPUs (AMD EPYC).", "HSE06 single point (88 atoms, 6 k-points, cell with vacuum): 93 min on 32 vCPUs (AMD EPYC).", "Together these used 211 vCPU-hours.", "These runs were for 6 cuts of its faces together."]}}